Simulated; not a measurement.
{"formula": "Cs2Ca3Cl8", "space_group": "C2/m", "property": "orbital make-up of the electronic states", "method": {"name": "r²SCAN+rVV10, with Löwdin's projections of the states", "program": "our DFT code", "known_error": "In our tests on 61 crystals, our DFT code and VASP agreed within 0.05 eV on a centre and 1 point on a share nine times in ten, but another choice of orbitals often changes a share by 10 to 60% of itself, and typically moves a centre by 0.1 eV, or by 0.3 for an early metal's d and 0.7 for a metal's p."}, "notes": ["Our DFT code projects the states on free atoms' orbitals, made orthogonal by Löwdin's method, and our own script averages over energy, so counts and shares are approximate.", "A shell's centre is the mean energy of the middle 80% of its filled states, over all its element's atoms, and its marks are the means around their 10% and 90% points. Its count includes its share of the bonds, so a formally empty shell has one too.", "Energies are from the valence-band top, and states are counted down to −17 eV. A shell may have gaps between its marks, so its centre is a mean and needn't be a level. Weight in a distant band can pull a mark far out, and the centre too.", "The shares of the highest filled and the lowest empty state are means over any states that are degenerate with them. Those within 0.3 eV can differ, since a flatter band nearby can outweigh that state.", "The empty d shell of Ca is projected on for the shares, and not for the counts.", "The empty d shell of Cs isn't projected on, so the other atoms' shares take in part of that weight.", "The d shell of Ca is wide enough to take in part of the neighbours' states, so its weight in the filled states can be too high.", "These states are calculated without spin–orbit coupling, which would split Cs 5p.", "The remaining notes are on the crystal's structure and ground state.", "The gap of a halide in r²SCAN+rVV10 is typically 25 to 35% too narrow, by our tests."], "caution": "Some of these results are doubtful; see the notes after them.", "values": {"filled_shells": {"Cs 5p": {"electrons_per_atom": 6.0, "centre_eV": -5.69, "lower_mark_eV": -5.8, "upper_mark_eV": -5.4}, "Cl 3p": {"electrons_per_atom": 5.8, "centre_eV": -0.88, "lower_mark_eV": -1.7, "upper_mark_eV": -0.2}}, "shares_within_0.3_eV_of_the_valence_band_top_percent": {"Cl 3p": 97, "Ca 3d": 1, "the rest": 2}, "shares_within_0.3_eV_of_the_conduction_band_bottom_percent": {"Ca 3d": 12, "Cl 3p": 2, "the rest": 87}, "shares_of_the_highest_filled_state_percent": {"Cl 3p": 99, "the rest": 1}, "shares_of_the_lowest_empty_state_percent": {"Ca 3d": 7, "the rest": 92}}, "structure": {"cell": {"a": 16.359, "b": 8.241, "c": 7.076, "beta": 108.06}, "sites": [["Cs", "4i", 0.2675, 0, 0.83], ["Ca", "2a", 0, 0, 0], ["Ca", "4h", 0, 0.2586, 0.5], ["Cl", "4i", 0.0928, 0, 0.4002], ["Cl", "4i", 0.3931, 0, 0.5308], ["Cl", "8j", 0.0956, 0.226, 0.888]], "relaxed_in": "r²SCAN+rVV10", "starting_structure": "a calculated one from the Alexandria database"}, "ground_state": {"method": "r²SCAN+rVV10", "program": "our DFT code", "energy_above_hull_meV_per_atom": 57, "magnetic_order": "none"}, "notes_on_the_results": {"notes": ["The highest energy at which Cs 5p holds most of the states is −5.58 eV, and the next band begins 3.55 eV above that.", "The rest of the states lies in shells that aren't named, such as most elements' outer s, or in no orbital, as between the atoms. At the conduction-band bottom it is so large that the named shells are a poor description. Most metals' empty p shells aren't projected on, so their neighbours' counts and shares take in part of that weight."]}, "run_times": {"this_property": ["Our DFT code, r²SCAN+rVV10 single point with density of states, 2 runs (13 atoms, 4×4×4 k-mesh, 576-point k-mesh for the density of states): 46 to 76 s each on 16 vCPUs (Intel Xeon).", "Of these, the runs added for the analysis of the shells (methods run: r²SCAN+rVV10) used 20 vCPU-minutes.", "Of these, the runs added for the analysis of the band edges (methods run: r²SCAN+rVV10) used 12 vCPU-minutes.", "A calculation may also rest on runs that weren't added for it."]}}